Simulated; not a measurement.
{"molecule": "nPrSH", "what": "The cross section and rate for the ionisation of 1-propanethiol by electrons, with its polarisability, in the gas", "formula": "C3H8S", "smiles": "CCCS", "about": "Each species is calculated as one molecule in vacuum, in its lowest form found. Molecules are chosen to fill series, and some have never been made.", "series": ["The ions of the thiols RSH, in the gas"], "method": {"structure": "The lowest form found of the neutral, a singlet, from starts that the learned potential OrbMol-v2 proposed. It was relaxed in ωB97X-D3(BJ), in PySCF.", "cross_section": "The binary-encounter-Bethe (BEB) model of Kim and Rudd (Phys. Rev. A 50, 3954), a formula with no fitted constant, on the binding and kinetic energies of Hartree–Fock orbitals from PySCF 2.15.1. Those are in def2-TZVP. The level with the largest share (96%) of the orbital that ωB97X-D3(BJ)'s ion lacks is moved to ωB97M-V's vertical ionisation energy, as is any that lies above that, and the others keep Hartree–Fock's energies, which are often too deep. The rates depend strongly on those levels, so they're rougher than the peak. It's the total over all the ions that a collision gives, but leaves out excitation followed by autoionisation. Orbitals of like energies are listed together. Atoms beyond Ne have that basis uncontracted, and SBKJC core potentials, after Huo and Kim (Chem. Phys. Lett. 319, 576). Ionisation from those cores is left out.", "on_G₀W₀'s_levels": "The same sum, on ωB97X-D3(BJ)'s orbitals in that basis, with their binding energies from PySCF's G₀W₀ (density-fitted, by analytic continuation), and with no level moved. Each estimates a band of the photoelectron spectrum, without spin–orbit coupling, though beyond about 20 eV a real band often breaks up into satellites. Levels that DFT puts deeper than 40 eV only keep DFT's energies, and are marked so. A level's make-up is Löwdin's, in the free atoms' orbitals.", "dipole_and_polarisability": "ωB97M-V without its VV10 term, in PySCF, with all electrons in x2c-TZVPPall and diffuse functions. The polarisability is the electronic part alone, from the dipole in small static fields."}, "checks_against_measurements": ["On 13 measured peak cross sections of main-group molecules (etchants, CO2 and halides of Si, Ga, Ge and Sn), BEB on Hartree–Fock's levels is off by a mean of 1.54 Å² (20.6%), and it misses the limits that were set beforehand (20% in values, 50% in their differences, and 85% of those with the right sign). Its mean signed error is -9.8%, and its largest is 3.71 Å². Its differences between related molecules are 38% off, and 10 of the 11 that are clearly not zero have the right sign. On those 13, BEB on G₀W₀'s levels is off by 22.7%, and misses the limits too. On 7 more (alcohols, oxides of nitrogen and C2H2), which are too few to judge, the two are off by 12.5% and 20.6%, or 16.1% and 19.5% with a rough value for SiMe4.", "The rates, and the cross sections away from the peak, aren't checked.", "On 240 measured photoelectron bands up to 20 eV, of 50 small closed-shell molecules with no metal (matched in order), G₀W₀ is off by a mean of 0.24 eV (1.6%) and at most 1.0 eV, which passes the limit of 3% that was set beforehand. On 58 measured first bands of closed shells, many with heavy atoms, G₀W₀ is off by a mean of 0.15 eV (1.3%) and at most 0.5 eV, which passes the limit of 3% that was set beforehand. Radicals' aren't checked.", "On 16 measured polarisabilities (of hydrides, halides, three metallocenes and OsO4), ωB97M-V is off by a mean of 0.31 Å³ (3.6%), which passes the limit of 6% that was set beforehand, as do its trends. It had no case like this one, so this counts as unchecked."], "vertical_ionisation_energy_eV": {"ωB97M-V": 9.19, "PBE0-D3(BJ)": 9.05, "r²SCAN-D4": 8.99, "B2GP-PLYP-D3(BJ)": 9.12, "CCSD(T)": 9.24}, "Hartree–Fock_orbitals_[binding_eV,kinetic_eV,electrons]": [[9.6, 20.9, 2, "moved to the ionisation energy"], [11.9, 25.6, 2], [13.1, 28.6, 2], [13.6, 33.1, 2], [13.9, 26.8, 2], [14.3, 26.5, 2], [15.9, 25.9, 2], [17.0, 24.3, 4], [21.6, 30.9, 2], [24.1, 28.0, 2], [26.9, 26.7, 2], [29.6, 30.5, 2], [305.7, 435.9, 6]], "BEB_cross_section_Å²": {"10 eV": 0.168, "12 eV": 0.591, "15 eV": 1.75, "20 eV": 4.44, "30 eV": 8.34, "50 eV": 11.5, "70 eV": 12.0, "100 eV": 11.6, "200 eV": 9.0, "500 eV": 5.18, "1000 eV": 3.12}, "its_peak": {"eV": 70, "Å²": 12.0}, "BEB_rate_coefficient_for_Maxwellian_electrons_m³_per_s": {"kT = 2 eV": {"value": 3.4e-16, "with_the_methods'_highest_and_lowest_ionisation_energies": [3.3e-16, 3.7e-16]}, "kT = 3 eV": {"value": 2.6e-15, "with_the_methods'_highest_and_lowest_ionisation_energies": [2.5e-15, 2.7e-15]}, "kT = 5 eV": {"value": 1.6e-14, "with_the_methods'_highest_and_lowest_ionisation_energies": [1.6e-14, 1.7e-14]}, "kT = 10 eV": {"value": 8.4e-14, "with_the_methods'_highest_and_lowest_ionisation_energies": [8.4e-14, 8.6e-14]}}, "on_G₀W₀'s_levels": {"G₀W₀_levels_[binding_eV,kinetic_eV,electrons,make-up]": [[9.3, 21.4, 2, "91% S 3p"], [11.6, 26.6, 2, "45% S 3p, 28% C 2p"], [12.5, 29.2, 2, "48% C 2p, 46% H 1s"], [12.8, 33.3, 2, "71% C 2p, 22% H 1s"], [13.2, 27.4, 2, "48% C 2p, 27% H 1s"], [13.6, 27.1, 2, "47% C 2p, 33% H 1s"], [15.0, 26.1, 2, "56% C 2p, 23% H 1s"], [15.9, 24.7, 4, "62% C 2p, 26% H 1s"], [19.6, 31.9, 2, "35% H 1s, 28% C 2s"], [21.4, 29.8, 2, "30% C 2s, 28% H 1s"], [23.5, 27.1, 2, "34% C 2s, 27% S 3s"], [25.7, 29.8, 2, "53% C 2s, 22% H 1s"], [279.7, 435.5, 6, "99% C 1s", "DFT's"]], "BEB_cross_section_Å²": {"10 eV": 0.139, "12 eV": 0.586, "15 eV": 2.01, "20 eV": 5.05, "30 eV": 9.38, "50 eV": 12.6, "70 eV": 13.2, "100 eV": 12.6, "200 eV": 9.7, "500 eV": 5.56, "1000 eV": 3.33}, "its_peak": {"eV": 68, "Å²": 13.2}, "BEB_rate_coefficient_for_Maxwellian_electrons_m³_per_s": {"kT = 2 eV": 3.6e-16, "kT = 3 eV": 2.8e-15, "kT = 5 eV": 1.8e-14, "kT = 10 eV": 9.4e-14}, "agreement": "Its first level, at 9.29 eV, is 1% above ωB97M-V's vertical ionisation energy. Its peak is 9% above that on Hartree–Fock's levels, and its rate at kT = 3 eV is 10% above theirs."}, "in_ωB97M-V": {"dipole_moment_D": 1.6, "mean_polarisability_Å³": 9.08}, "atoms_in_ωB97X-D3(BJ)_Å": "C 0.000 0.000 0.000; C 1.501 0.258 0.064; C 2.035 0.403 1.486; S 1.387 1.834 2.393; H -0.258 -0.924 0.527; H -0.337 -0.099 -1.034; H -0.555 0.817 0.465; H 1.751 1.160 -0.505; H 2.039 -0.569 -0.415; H 1.744 -0.461 2.090; H 3.125 0.447 1.493; H 1.937 2.775 1.614", "run_times": ["ωB97X-D3(BJ) relaxations of a neutral species, with its vibrations, and its single points in four functionals and with spin–orbit coupling, and its ions at that structure, its Hartree–Fock orbitals and its dipole in small fields, in PySCF (12 atoms): 524 s on 4 vCPUs (AMD EPYC).", "ωB97X-D3(BJ) single points of a neutral and its cation, with the neutral's Hartree–Fock orbitals and G0W0 levels, in PySCF (12 atoms): 52 s on 4 vCPUs (AMD EPYC)."]}